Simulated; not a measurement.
{"formula": "Zr6ZnGa", "space_group": "P4/mmm", "property": "electric field gradients and quadrupole couplings", "method": {"name": "r²SCAN", "program": "dft", "known_error": "In our tests on 74 crystals, 83 quadrupole couplings of various elements lay typically 10% from the measured ones, and within 25% four times in five, though small ones can be far off."}, "notes": ["The gradients are for atoms at rest. Vzz is the tensor's principal value of largest size. A coupling is the size of eQVzz/h, for the isotope's tabulated quadrupole moment Q (Stone, IAEA, INDC(NDS)-0833, 2021). A site's number counts its element's sites in the structure's order."], "caution": "Some of these results are doubtful; see the notes after them.", "structure": {"cell": {"a": 4.345, "c": 8.681}, "sites": [["Zr", "1a", 0, 0, 0], ["Zr", "1b", 0, 0, 0.5], ["Zr", "4i", 0, 0.5, 0.2505], ["Zn", "1c", 0.5, 0.5, 0], ["Ga", "1d", 0.5, 0.5, 0.5]], "relaxed_in": "r²SCAN", "starting_structure": "a guess, made by putting other elements into a known structure and scaling its cell"}, "values": {"sites": {"Zr1": {"Vzz_1e21_V_per_m2": 3.36, "asymmetry": 0.0, "isotope": "91Zr", "quadrupole_coupling_size_MHz": 14.3, "highest_NQR_line_MHz": 4.29}, "Zr2": {"Vzz_1e21_V_per_m2": 0.62, "asymmetry": 0.0, "isotope": "91Zr", "quadrupole_coupling_size_MHz": 2.64, "highest_NQR_line_MHz": 0.791}, "Zr3": {"Vzz_1e21_V_per_m2": 2.01, "asymmetry": 0.06, "isotope": "91Zr", "quadrupole_coupling_size_MHz": 8.55, "highest_NQR_line_MHz": 2.56}, "Zn": {"Vzz_1e21_V_per_m2": 0.13, "asymmetry": 0.0, "isotope": "67Zn", "quadrupole_coupling_size_MHz": 0.382, "highest_NQR_line_MHz": 0.115}, "Ga": {"Vzz_1e21_V_per_m2": -0.02}}}, "ground_state": {"method": "r²SCAN", "program": "dft", "energy_above_hull_meV_per_atom": 35, "magnetic_order": "none"}, "notes_on_the_results": {"notes": ["At Ga, a coarser mesh of k-points changes the gradient by 50%.", "By Löwdin's projections, Ga's p orbital along the axis of Vzz holds 0.93 electrons, and the two across it 0.90 each on average. These counts move charge from anions to cations, so they compare only between sites with like neighbours, and to about 0.03 electron. In our tests an imbalance of under 0.2 electron followed the gradient poorly.", "At Zr1, Zr2, Zr3 and Zn, a coarser mesh of k-points may change the gradient by up to a quarter, or by 0.04 × 10²¹ V/m² where it is small.", "At Ga the asymmetry comes out as 0.00, with Vzz along c, and 69Ga's coupling and highest NQR line as 0.1 and 0.05 MHz. Only Vzz is given as a value, and it shows only that the gradient is near zero, since in a metal so small a one may be mostly the k-mesh's noise."]}, "run_times": {"this_property": ["r²SCAN single point with electric field gradients (8 atoms, 2,352 k-points): 20 s on 16 vCPUs (Intel Xeon).", "r²SCAN single point with electric field gradients (8 atoms, 1,152 k-points): 32 s on 4 vCPUs (Intel Xeon).", "r²SCAN single point (8 atoms, 512 k-points): 40 s on 4 vCPUs (Intel Xeon).", "Together these used 10 vCPU-minutes."]}}